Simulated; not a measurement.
{"material": "amorphous La₅₀Te₅₀ oxide", "family": "optical oxide films and glasses", "design": {"base": "Te", "second": "La", "second_percent": 50, "third": null, "third_percent": 0, "fourth": null, "fourth_percent": 0}, "nominal_atomic_percent": {"La": 18.18, "O": 63.64, "Te": 18.18}, "method": "One cell of this glass, which learned potentials quenched from the melt and DFT then relaxed. One cell's values scatter about the glass's. Springs kept the hot anions from pairing. So fast a quench leaves more disorder than a real glass has, and the composition may really crystallise or unmix. VASP then calculated the cells in r²SCAN+rVV10 at one k-point, without spin. A cell counts as relaxed if no force is over 0.15 eV/Å. A learned potential proposes how the ions follow a strain or a field, and directions in which it slides are pinned. That can leave one cell's modulus a fifth too high. The moduli are Voigt's averages, an upper bound. Neighbours are counted within 1.32 times the cation's usual distance to its three nearest anions, and their means are over the cations. The mean bond length averages each kind of bond's median. The formation energy is from the elements' crystals and molecules, whose runs had their own cutoff and k-meshes, with no correction. The electrons' responses are plain r²SCAN's. The spectrum is of independent electrons on a finer mesh, with the empty bands raised by HSE06's shift. Tauc's line is fitted where α is 30,000 to 200,000 per cm, and no gap is given where it ends well below the cells' lowest transitions. The index is at 633 nm, from ε∞ in a finite field, with that spectrum's dispersion.", "check_against_measurements": {"summary": "Against measurements on dense films and bulk glasses of oxides and oxynitrides, this method's mean error, and its root-mean-square error in a change, were: density 1% low and 5% (45 cases); Young's modulus 18% low and 21% (29 cases); index 1% high and 3% (34 cases); dielectric constant κ 3% low and 37% (76 cases); Tauc gap 13% low and 23% (31 cases, and 1 with no value). Over amorphous materials of all sorts, they were 1% high and 2% for 50 bond lengths, and 1% high and 13% for 53 coordination numbers. No formation energy or thermal conductivity was compared.", "properties": {"density": {"bar": "met", "least_change_taken_as_resolved": "12%"}, "Young's modulus": {"bar": "missed, with an error in a change of 21% (23% among films), against a bar of 11% and 64% for predicting no change", "least_change_taken_as_resolved": "26%"}, "refractive index": {"bar": "missed, with an error in a change of 4.1% among films, against a bar of 3.5% and 19% for predicting no change", "least_change_taken_as_resolved": "7%"}, "dielectric constant κ": {"bar": "missed, with an error in a change of 37% (45% among films), against a bar of 15% and 90% for predicting no change", "least_change_taken_as_resolved": "57%"}, "Tauc gap": {"bar": "missed, with an error in a change of 23%, against a bar of 9% and 39% for predicting no change", "least_change_taken_as_resolved": "26%"}, "mean bond length": {"bar": "missed, with an error in a change of 2.7% among films, against a bar of 2% and 22% for predicting no change", "least_change_taken_as_resolved": "4%"}, "mean coordination number": {"bar": "missed, with an error in a change of 13% (15% among films), against a bar of 10% and 69% for predicting no change", "least_change_taken_as_resolved": "17%"}}}, "known_limit": "In the comparison with measurements, five of nine films with much La or Zr had a calculated κ of 1.6 to 1.8 times the measured one, though two of LaLuO₃ had a third too little. So a rise in κ that comes from adding either may not be real.", "atoms_in_the_cell": {"La": 18, "O": 63, "Te": 18}, "density_g_per_cm3": 5.765, "youngs_modulus_gpa": 50.542, "mean_coordination": 5.667, "mean_bond_length_angstrom": 2.339, "formation_energy_ev_per_atom": -2.4, "static_dielectric_constant": 17.727, "refractive_index": 2.057, "tauc_gap_ev": 3.644, "bulk_modulus_gpa": 42.887, "shear_modulus_gpa": 19.386, "electronic_dielectric_constant": 4.042, "hse06_gap_between_levels_at_gamma_ev": 3.835, "failures": [], "structure_from_the_learned_potential": {"cubic_cell_side_angstrom": 11.88, "positions_angstrom": {"La": [[10.357, 3.27, 11.579], [2.979, 7.773, 1.847], [2.928, 10.887, 3.186], [7.826, 4.322, 2.552], [7.357, 6.428, 6.214], [7.395, 10.355, 8.449], [0.673, 3.451, 8.295], [5.276, 10.278, 0.126], [1.887, 7.113, 6.766], [6.38, 7.596, 2.319], [6.723, 1.853, 6.407], [6.923, 1.655, 10.539], [6.699, 6.511, 10.738], [10.686, 7.135, 8.928], [4.371, 4.759, 0.856], [10.711, 9.805, 6.495], [11.04, 10.692, 2.745], [2.081, 1.534, 11.515]], "O": [[0.149, 6.813, 10.879], [0.43, 6.091, 5.21], [10.625, 4.079, 6.986], [9.336, 1.569, 9.904], [5.303, 3.757, 3.019], [3.104, 9.324, 6.856], [5.856, 4.171, 5.968], [0.06, 1.729, 9.976], [2.297, 11.68, 9.534], [1.135, 4.051, 10.715], [3.032, 2.707, 1.645], [9.497, 11.503, 0.763], [9.842, 4.85, 1.246], [10.627, 1.384, 3.1], [0.688, 11.508, 11.804], [4.55, 7.056, 5.797], [9.358, 9.191, 8.296], [4.788, 0.466, 10.333], [7.07, 11.209, 5.997], [10.151, 9.05, 1.207], [8.667, 6.928, 2.387], [0.443, 11.255, 5.06], [6.197, 5.787, 8.309], [7.444, 11.116, 10.775], [8.696, 5.993, 8.315], [3.096, 0.368, 5.114], [0.995, 5.705, 8.396], [7.418, 9.322, 0.906], [5.791, 2.952, 8.537], [2.812, 8.653, 4.309], [8.973, 2.05, 6.119], [2.946, 2.392, 9.192], [0.23, 8.403, 7.594], [8.423, 2.299, 0.981], [7.98, 4.088, 10.382], [2.882, 9.392, 11.599], [11.479, 8.683, 4.273], [10.497, 4.385, 9.481], [0.245, 2.436, 0.989], [3.751, 0.175, 1.101], [5.604, 8.996, 7.364], [7.007, 0.706, 8.318], [6.495, 0.305, 1.414], [4.988, 7.469, 0.43], [5.387, 2.544, 0.501], [4.242, 6.208, 2.871], [6.468, 5.867, 4.095], [1.136, 9.517, 1.748], [8.84, 4.652, 4.914], [1.0, 2.097, 6.165], [4.805, 4.845, 10.362], [7.387, 2.039, 3.551], [7.158, 8.545, 4.805], [3.604, 7.255, 8.691], [2.193, 5.911, 0.65], [1.193, 0.426, 2.54], [9.288, 10.433, 4.464], [6.641, 5.468, 0.977], [5.875, 8.794, 9.925], [4.669, 9.538, 2.33], [10.934, 0.132, 7.797], [9.099, 7.032, 11.35], [9.757, 7.354, 5.968]], "Te": [[4.786, 4.552, 8.469], [10.071, 6.849, 1.105], [10.812, 6.922, 4.447], [4.776, 4.962, 4.419], [1.571, 0.314, 6.249], [7.418, 10.359, 4.374], [0.458, 2.124, 2.827], [8.137, 0.881, 2.224], [8.874, 9.948, 11.736], [8.798, 4.125, 8.658], [4.655, 1.671, 2.005], [4.37, 8.909, 5.47], [10.731, 0.303, 9.64], [10.112, 3.308, 5.361], [1.748, 5.85, 10.617], [3.732, 0.705, 8.792], [4.269, 8.974, 8.781], [1.03, 9.689, 11.697]]}}, "structure_relaxed_by_dft": {"cubic_cell_side_angstrom": 11.869, "positions_angstrom": {"La": [[10.331, 3.247, 11.569], [2.982, 7.78, 1.824], [2.921, 10.9, 3.184], [7.814, 4.311, 2.567], [7.31, 6.477, 6.24], [7.398, 10.358, 8.434], [0.672, 3.418, 8.28], [5.265, 10.266, 0.132], [1.902, 7.11, 6.771], [6.39, 7.59, 2.329], [6.656, 1.844, 6.403], [6.895, 1.655, 10.528], [6.728, 6.475, 10.724], [10.682, 7.154, 8.901], [4.371, 4.757, 0.876], [10.73, 9.85, 6.485], [11.02, 10.676, 2.741], [2.079, 1.561, 11.51]], "O": [[0.135, 6.783, 10.864], [0.396, 6.15, 5.245], [10.592, 4.01, 6.986], [9.332, 1.56, 9.835], [5.296, 3.754, 3.026], [3.179, 9.288, 6.869], [5.801, 4.153, 5.959], [0.056, 1.737, 9.99], [2.256, 11.617, 9.575], [1.178, 4.041, 10.69], [3.049, 2.704, 1.644], [9.482, 11.486, 0.764], [9.823, 4.852, 1.222], [10.598, 1.379, 3.063], [0.685, 11.537, 11.839], [4.545, 7.033, 5.753], [9.382, 9.249, 8.28], [4.738, 0.467, 10.364], [7.007, 11.191, 5.968], [10.12, 9.031, 1.21], [8.663, 6.915, 2.364], [0.474, 11.266, 5.071], [6.191, 5.736, 8.3], [7.453, 11.101, 10.758], [8.676, 5.996, 8.334], [3.126, 0.379, 5.099], [0.996, 5.68, 8.36], [7.411, 9.334, 0.93], [5.747, 2.938, 8.523], [2.822, 8.671, 4.312], [8.895, 2.044, 6.119], [2.923, 2.312, 9.115], [0.241, 8.404, 7.569], [8.425, 2.288, 0.984], [7.974, 4.058, 10.365], [2.894, 9.415, 11.592], [11.412, 8.696, 4.273], [10.48, 4.384, 9.477], [0.248, 2.461, 1.007], [3.742, 0.182, 1.119], [5.695, 8.874, 7.334], [6.935, 0.687, 8.318], [6.48, 0.336, 1.393], [4.972, 7.479, 0.438], [5.385, 2.546, 0.504], [4.243, 6.211, 2.877], [6.454, 5.853, 4.115], [1.137, 9.513, 1.705], [8.822, 4.635, 4.931], [1.038, 2.119, 6.11], [4.785, 4.814, 10.36], [7.379, 2.048, 3.519], [7.157, 8.55, 4.765], [3.646, 7.219, 8.686], [2.203, 5.907, 0.624], [1.181, 0.451, 2.57], [9.27, 10.449, 4.488], [6.636, 5.468, 0.977], [5.942, 8.729, 9.91], [4.663, 9.537, 2.333], [10.995, 0.194, 7.774], [9.096, 7.02, 11.351], [9.722, 7.361, 6.007]], "Te": [[4.762, 4.536, 8.478], [10.073, 6.835, 1.104], [10.758, 6.935, 4.479], [4.759, 4.959, 4.427], [1.609, 0.346, 6.236], [7.412, 10.365, 4.351], [0.434, 2.136, 2.835], [8.124, 0.877, 2.216], [8.859, 9.936, 11.736], [8.795, 4.131, 8.647], [4.662, 1.672, 2.005], [4.387, 8.888, 5.443], [10.744, 0.313, 9.612], [10.055, 3.268, 5.361], [1.747, 5.849, 10.598], [3.7, 0.607, 8.804], [4.365, 8.911, 8.746], [1.052, 9.737, 11.656]]}}, "run_times": ["melt and quench on the learned potential PET-MAD-S 1.6 (with VASP's single points, to correct its pressure), 6 runs (99 atoms): 5,788 to 17,051 s each on 4 vCPUs (AMD EPYC, Intel Xeon).", "r²SCAN+rVV10 relaxation in VASP, 6 runs (99 atoms): 1,016 to 18,327 s each on 16 vCPUs (AMD EPYC, Intel Xeon).", "r²SCAN response to a field in VASP, 4 runs (99 atoms): 2,262 to 4,006 s each on 16 vCPUs (AMD EPYC, Intel Xeon).", "r²SCAN+rVV10 force constants in VASP, 4 runs (99 atoms): 1,126 to 2,455 s each on 16 vCPUs (AMD EPYC, Intel Xeon).", "r²SCAN+rVV10 elastic constants in VASP, 5 runs (99 atoms): 1,776 to 4,546 s each on 16 vCPUs (AMD EPYC, Intel Xeon).", "HSE06 levels in VASP, 4 runs (99 atoms): 286 to 551 s each on 16 vCPUs (AMD EPYC, Intel Xeon).", "r²SCAN optical spectrum in VASP, 4 runs (99 atoms): 1,435 to 1,771 s each on 16 vCPUs (AMD EPYC).", "r²SCAN+rVV10 elastic constants in VASP, with no result: 2,282 s on 16 vCPUs (AMD EPYC)."]}